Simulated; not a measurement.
{"formula": "SmCu3Fe4O12", "space_group": "Im-3", "property": "phonon spectrum", "method": {"name": "harmonic phonons by finite displacements in r²SCAN+U", "program": "Our DFT code for the forces and phonopy 4.13 for the interpolation, with our own scripts for the force constants and sums", "known_error": "In our tests of r²SCAN on magnetic insulators, mostly with a U, the highest optical frequency at Γ, without any longitudinal shift, was typically 1% from the measured one and at worst 35% (17 crystals), and the entropy, which lacks the spins' part, up to 22% too low (4)."}, "notes": ["The force constants are from frozen waves at 3 distinct wavevectors, on a superlattice that is at least 12 Å across.", "The LO–TO splitting is from Born charges and ε∞ found by perturbation theory in our DFT code with PBEsol+U, on the crystal as relaxed in PBEsol+U, with a U of 3.5 eV on Fe, so the longitudinal modes and the highest frequency are less sure than the rest.", "The optical frequencies at Γ are without the shift of the longitudinal modes.", "The sums over the modes are given whether or not the crystal survives to each temperature, and leave out anharmonicity, thermal expansion and the spins' part.", "The sums also lack the part of the 4f electrons that are held in the core.", "An instability between the calculated wavevectors could be missed, as could a weak one to a uniform strain.", "The Debye temperature is that of a Debye spectrum with the same mean frequency, and can lie far from the usual one, which rests on the sound waves.", "The dispersion's lines are in the reciprocal axes of the conventional cell, and run from Γ up to the wave that doubles the primitive cell. A point with * is interpolated, which is least sure for the lowest branches, and can make a real mode imaginary. At ζ = 0 the longitudinal modes have their shift for that direction.", "Our tests of these vibrations against measurement had no crystal with a partly filled 4f shell in the core.", "The remaining notes are on the crystal's structure and ground state.", "The measured crystal that matches it was made under high pressure, and may be only metastable at normal pressure.", "Sm is calculated as trivalent, with its 4f electrons held in the core, so their moment and levels are left out. Its PAW file is pslibrary's, regenerated with an added f projector that was set by agreement with VASP.", "r²SCAN binds monovalent Cu in oxides too weakly against divalent Cu and the metal, by about 0.1 eV for each Cu atom in our test against measurement. So it makes Cu₂O unstable against CuO and Cu, though the real one is stable. Sm's empty 4f level may really lie below the conduction band, and narrow the gap.", "In our tests on oxides, the gap in r²SCAN with a U missed measured ones by 0.5 eV on average, and was about as often too wide as too narrow.", "r²SCAN+U can choose the wrong magnetic order, or give one to a crystal that really has none."], "values": {"has_imaginary_modes": false, "highest_frequency_cm-1": 637, "optical_frequencies_at_gamma_cm-1": [93, 93, 93, 152, 152, 152, 162, 162, 177, 177, 177, 210, 232, 232, 232, 246, 246, 246, 283, 283, 283, 310, 310, 310, 338, 338, 338, 354, 354, 416, 416, 416, 432, 432, 432, 463, 480, 480, 480, 482, 490, 490, 490, 509, 509, 564, 586, 586, 586, 588, 588, 588, 598, 598, 602, 602, 602], "highest_longitudinal_frequency_at_gamma_cm-1": 604, "frequencies_at_zone_boundary_cm-1": {"N": [79, 96, 120, 120, 123, 133, 144, 152, 168, 179, 182, 185, 208, 208, 214, 220, 221, 235, 238, 246, 246, 262, 267, 275, 277, 304, 305, 338, 338, 342, 358, 381, 399, 399, 413, 436, 446, 460, 460, 468, 469, 477, 479, 482, 512, 520, 521, 541, 545, 545, 564, 580, 588, 592, 604, 607, 617, 621, 629, 637], "H": [120, 120, 120, 146, 146, 146, 164, 164, 164, 182, 182, 182, 190, 190, 190, 203, 203, 203, 240, 240, 240, 291, 291, 292, 292, 292, 311, 318, 318, 318, 399, 399, 411, 411, 411, 448, 448, 448, 452, 452, 466, 480, 480, 480, 495, 495, 495, 551, 551, 551, 577, 596, 596, 596, 597, 597, 601, 634, 634, 634]}, "dispersion_cm-1": {"(ζ, 0, 0)": {"ζ = 0": [0, 0, 0, 93, 93, 99, 152, 152, 153, 162, 162, 177, 177, 178, 210, 232, 232, 238, 246, 246, 246, 283, 283, 308, 310, 310, 311, 338, 338, 340, 354, 354, 416, 416, 422, 432, 432, 432, 463, 481, 481, 481, 482, 490, 490, 509, 509, 563, 564, 586, 586, 588, 588, 588, 591, 598, 598, 602, 602, 604], "ζ = 1/2*": [84, 85, 105, 110, 116, 156, 156, 156, 159, 171, 172, 179, 183, 186, 203, 219, 228, 230, 237, 253, 261, 262, 263, 291, 297, 301, 313, 332, 333, 336, 376, 380, 405, 406, 410, 440, 447, 450, 454, 460, 468, 484, 487, 490, 494, 507, 533, 533, 536, 558, 575, 591, 594, 594, 596, 599, 605, 622, 624, 634], "ζ = 1": [120, 120, 120, 146, 146, 146, 164, 164, 164, 182, 182, 182, 190, 190, 190, 203, 203, 203, 240, 240, 240, 291, 291, 292, 292, 292, 311, 318, 318, 318, 399, 399, 411, 411, 411, 448, 448, 448, 452, 452, 466, 480, 480, 480, 495, 495, 495, 551, 551, 551, 577, 596, 596, 596, 597, 597, 601, 634, 634, 634]}, "(ζ, ζ, 0)": {"ζ = 0": [0, 0, 0, 93, 93, 99, 152, 152, 153, 162, 162, 177, 177, 178, 210, 232, 232, 238, 246, 246, 246, 283, 283, 308, 310, 310, 311, 338, 338, 340, 354, 354, 416, 416, 422, 432, 432, 432, 463, 481, 481, 481, 482, 490, 490, 509, 509, 563, 564, 586, 586, 588, 588, 588, 591, 598, 598, 602, 602, 604], "ζ = 1/4*": [58, 63, 101, 102, 102, 127, 152, 154, 160, 162, 174, 179, 182, 189, 209, 220, 225, 238, 240, 249, 253, 277, 281, 295, 299, 303, 310, 336, 337, 339, 356, 365, 407, 411, 415, 435, 445, 447, 459, 465, 471, 482, 486, 492, 492, 513, 520, 542, 555, 565, 572, 582, 591, 593, 601, 603, 607, 610, 619, 625], "ζ = 1/2": [79, 96, 120, 120, 123, 133, 144, 152, 168, 179, 182, 185, 208, 208, 214, 220, 221, 235, 238, 246, 246, 262, 267, 275, 277, 304, 305, 338, 338, 342, 358, 381, 399, 399, 413, 436, 446, 460, 460, 468, 469, 477, 479, 482, 512, 520, 521, 541, 545, 545, 564, 580, 588, 592, 604, 607, 617, 621, 629, 637]}, "(ζ, ζ, ζ)": {"ζ = 0": [0, 0, 0, 93, 93, 99, 152, 152, 153, 162, 162, 177, 177, 178, 210, 232, 232, 238, 246, 246, 246, 283, 283, 308, 310, 310, 311, 338, 338, 340, 354, 354, 416, 416, 422, 432, 432, 432, 463, 481, 481, 481, 482, 490, 490, 509, 509, 563, 564, 586, 586, 588, 588, 588, 591, 598, 598, 602, 602, 604], "ζ = 1/2*": [98, 98, 98, 141, 141, 146, 146, 146, 168, 168, 168, 209, 209, 209, 213, 241, 241, 241, 245, 245, 245, 253, 253, 265, 287, 287, 287, 339, 339, 339, 377, 377, 377, 398, 398, 442, 454, 454, 463, 463, 463, 490, 490, 490, 515, 515, 515, 529, 554, 554, 554, 588, 588, 596, 596, 596, 627, 632, 632, 632], "ζ = 1": [120, 120, 120, 146, 146, 146, 164, 164, 164, 182, 182, 182, 190, 190, 190, 203, 203, 203, 240, 240, 240, 291, 291, 292, 292, 292, 311, 318, 318, 318, 399, 399, 411, 411, 411, 448, 448, 448, 452, 452, 466, 480, 480, 480, 495, 495, 495, 551, 551, 551, 577, 596, 596, 596, 597, 597, 601, 634, 634, 634]}}, "density_of_states": {"bin_width_cm-1": 40, "percent_of_modes": [0, 1, 6, 7, 9, 9, 7, 7, 6, 4, 5, 11, 7, 6, 8, 9]}, "mean_frequency_cm-1": 362, "mean_frequency_by_element_cm-1": {"Sm": 116, "Cu": 270, "Fe": 251, "O": 444}, "debye_temperature_of_the_mean_frequency_K": 695, "widest_gap_cm-1": 10, "branch_groups": [{"branches": 35, "range_cm-1": [0, 422], "kinetic_energy_percent": {"O": 38, "Fe": 32, "Cu": 22}}, {"branches": 25, "range_cm-1": [432, 637], "kinetic_energy_percent": {"O": 91}}], "zero_point_energy_meV_per_atom": 67.4, "vibrational_free_energy_meV_per_atom": {"50 K": 67, "100 K": 66, "200 K": 59, "298 K": 44, "600 K": -37, "1000 K": -200}, "vibrational_entropy_J_per_K_mol_atoms": {"50 K": 0.7, "100 K": 3.6, "200 K": 10.9, "298 K": 17.7, "600 K": 32.7, "1000 K": 44.9}, "isochoric_heat_capacity_J_per_K_mol_atoms": {"50 K": 2.0, "100 K": 6.8, "200 K": 14.8, "298 K": 19.0, "600 K": 23.2, "1000 K": 24.3}, "isochoric_specific_heat_at_298_K_J_per_g_K": 0.503, "mean_on_site_force_constant_N_per_m": {"Sm": 146, "Cu": 358, "Fe": 237, "O": 204}, "rms_displacement_along_one_axis_at_298_K_Å": {"Sm": 0.07, "Cu": 0.06, "Fe": 0.061, "O": 0.072}, "rms_displacement_along_one_axis_at_0_K_Å": {"Sm": 0.033, "Cu": 0.036, "Fe": 0.038, "O": 0.053}}, "structure": {"cell": {"a": 7.385}, "sites": [["Sm", "2a", 0, 0, 0], ["Cu", "6b", 0, 0.5, 0.5], ["Fe", "8c", 0.25, 0.25, 0.25], ["O", "24g", 0, 0.1656, 0.31]], "relaxed_in": "r²SCAN+U (U = 2.5 eV on Fe)", "starting_structure": "a measured one from the Crystallography Open Database"}, "ground_state": {"method": "r²SCAN+U", "program": "our DFT code", "energy_above_hull_meV_per_atom": 6, "magnetic_order_without_4f_moments": "antiferromagnetic"}, "notes_on_the_results": {"notes": ["The zone's boundary is listed only where a wave doubles the cell. The softest mode there has 80% of its kinetic energy on Sm and 13% on Fe, and moves the atoms mostly across the wavevector. Sm moves furthest.", "The forces are those of its calculated antiferromagnetic order at 0 K."]}, "run_times": {"this_property": ["Our DFT code, r²SCAN+U single point, 30 runs (spin-polarised): from 23 s (40 atoms, 108 k-points) to 7.1 min (80 atoms, 54 k-points) on 16 vCPUs (AMD EPYC), summing to 1.9 h.", "Our DFT code, PBEsol+U single point (40 atoms, 3×3×3 k-mesh, spin-polarised): 23 s on 4 vCPUs (AMD EPYC).", "Our DFT code, PBEsol+U single point, 2 runs (40 atoms, spin-polarised): 20 s (128 k-points) and 23 s (5×5×5 k-mesh) on 16 vCPUs (AMD EPYC).", "Our DFT code, PBEsol+U relaxation (40 atoms, 54 k-points, spin-polarised, 6 steps): 32 s on 16 vCPUs (AMD EPYC).", "Our DFT code, PBEsol+U single point with band energies, 2 runs (40 atoms, 5×5×5 k-mesh, spin-polarised): 35 s (bands at 12 k-points) and 38 s (bands at 32 k-points) on 16 vCPUs (AMD EPYC).", "Our DFT code, PBEsol+U DFPT permittivity and Born charges with their ground state (40 atoms, 5×5×5 k-mesh, 8×8×8 k-mesh for the field's response in a reduced basis, spin-polarised): 6.7 min on 32 vCPUs (AMD EPYC).", "phonopy, phonon spectrum and thermal properties from given force constants (20 atoms): 3 s on 4 vCPUs (AMD EPYC).", "phonopy, phonon density of states from given force constants (20 atoms): 2 s on 4 vCPUs (AMD EPYC).", "phonopy, phonon dispersion from given force constants (20 atoms): 2 s on 4 vCPUs (AMD EPYC).", "Together these used 35 vCPU-hours."]}}